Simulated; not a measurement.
{"formula": "CrCmO3", "space_group": "Pnma", "property": "altermagnetism and spin splitting", "method": {"name": "r²SCAN+U (U = 1 eV on Cr)", "program": "dft", "known_error": "Its classing of a given order agreed with a second analysis for all 137 antiferromagnets in our tests, and r²SCAN overstated the largest splitting by 40% in the one metal that we set against photoemission (Yang et al., arXiv:2405.12575)."}, "notes": ["These values belong to the calculated collinear order, which may well not be the real one, and another order would have others.", "In the calculated order, spins are opposed in half of the Cm–Cr pairs at 3.14 Å and in half at 3.27 Å. The real crystal's pattern can be another.", "The remaining notes are on the crystal's structure and ground state.", "Nearly all the compounds of Cm from which the hull is built are copies of like elements' compounds, so a missing competing phase is likelier than usual.", "In our tests on oxides, the gap in r²SCAN with a U missed measured ones by 0.5 eV on average, and was about as often too wide as too narrow.", "With spin–orbit coupling a gap in r²SCAN+U is usually too narrow, so it needn't be nearer the real one than the gap without.", "r²SCAN+U can choose the wrong magnetic order, or give one to a crystal that really has none."], "structure": {"cell": {"a": 5.537, "b": 7.691, "c": 5.389}, "sites": [["Cr", "4a", 0, 0, 0], ["Cm", "4c", 0.052, 0.25, 0.4874], ["O", "4c", 0.4772, 0.25, 0.5875], ["O", "8d", 0.2075, 0.5462, 0.7057]], "relaxed_in": "r²SCAN+U (U = 1 eV on Cr)", "starting_structure": "a guess, made by putting other elements into another crystal's structure, with its cell estimated from like compounds, by learned potentials and a fit to DFT's volumes"}, "values": {"is_altermagnet": true, "largest_spin_moment_within_a_sphere_μB": 6.38, "wave_type": "d", "mean_splitting_in_the_top_1_eV_of_filled_states_eV": 0.016, "mean_splitting_in_the_bottom_1_eV_of_empty_states_eV": 0.012, "largest_splitting_in_those_filled_states_eV": 0.151, "is_clearly_below_other_sorts_of_order": null, "best_other_order_less_best_altermagnet_meV_per_magnetic_atom": 2.5}, "ground_state": {"method": "r²SCAN+U", "program": "dft", "energy_above_hull_meV_per_atom": 0, "magnetic_order": "antiferromagnetic"}, "notes_on_the_results": {"notes": ["It is an altermagnet, of d-wave type. No translation or inversion takes one spin's atoms to the other's, but a twofold screw rotation does. So the two spins' bands are split, with a sign that changes across two surfaces through Γ. Of the orders that were searched, the best that isn't an altermagnet lies 2.5 meV per Cr or Cm atom higher. That compares the best order of each sort on the structure and k-points of the search's rougher runs, and so leaves out what each gains by relaxing. An order that alternates from cell to cell is no altermagnet. For each of the 7 distinct ways to double the cell, the one that is most like this order was also run, with no atom moved from this order's own relaxed structure. The lowest of those, which alternates across the (101) planes, lies 8.6 meV per Cr or Cm atom higher. The energy that is given for the best other order counts the lowest of the doubled cells too.", "The splittings leave out spin–orbit coupling, and are between each band and the same band of the other spin at its k-point. A mean splitting is over a mesh of 1,009 k-points that is skewed to keep off the planes where symmetry allows no splitting. The largest splitting found in the top 1 eV of the filled states is 0.15 eV, between −0.51 and −0.36 eV from the valence top, at a point near k = (0, 0.23, 0.24). Bands are paired in order of energy, which understates a splitting where they cross. Here k is in the reciprocal axes of the conventional cell."]}, "run_times": {"this_property": ["r²SCAN+U single point with band energies, 2 runs (20 atoms, 180 k-points, bands at 252 k-points, spin-polarised): 3.6 to 4.8 min each on 16 vCPUs (Intel Xeon).", "r²SCAN+U single point, 8 runs (spin-polarised): from 72 s (20 atoms, 128 k-points) to 5.8 min (40 atoms, 64 k-points) on 16 vCPUs (Intel Xeon), summing to 29 min.", "Together these used 10 vCPU-hours."]}}